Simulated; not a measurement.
{"subject": "A step of wet etching: the Si–Si bond of SiH₂(SiH₃)–SiH₃, attacked in water by water, helped by ethylenediamine, with 3 further water molecules", "context": "The cluster is a free molecule that stands for one site of silicon, with no lattice to hold it. The etchant is met in amine etchants and strippers. Clusters and etchants are crossed systematically, so this needn't be a workable etch, and one step's rate isn't a film's etch rate.", "cluster_smiles": "[SiH3][SiH2:1][SiH3:2]", "etchant_smiles": "[OH2:3].NCCN", "numbered_atoms": "1 is the centre, 2 leaves it, and 3 or an atom like it attacks. Protons on N, O, S and halogens are free to move, so the names are of the starting forms.", "total_charge": 0, "method": {"search": "A learned potential (OrbMol-v2), with a correction for the solvent that we fitted to DFT, searched at random for the complexes, intermediates and saddles, with protons passing directly or by way of the other molecules. It kept only paths on which the named etchant breaks the named bond, though a water may bind the centre too, and which leave the cluster's other bonds whole. So an attack by another of the molecules, on another bond or on a capping group may be faster. Most of that search ran on a quicker network that we taught to copy the potential, which then refined the lowest. All structures are closed shells, so no path by way of radicals, or of the solid's own electrons and holes, was searched.", "structures_and_vibrations": "B3LYP-D4 in PySCF, in a C-PCM continuum of water with SMD's radii (but at least 2 Å for metals), then converged the lowest candidates, followed each saddle downhill to both its ends by relaxations in short steps, and gave the vibrations, by differences of its forces. Its basis is def2-SVP on H to F, and def2-TZVP on heavier atoms without the main groups' f functions, with diffuse functions on N, chalcogens and halogens. Every structure, vibration and energy here is from DFT or beyond. ", "energies": "Final energies are single points by PySCF, in the def2-TZVPD basis with density fitting, in SMD's continuum of water at 25 °C, with SMD18's radii for Br and I and at least 2 Å for each metal. Elements past Kr have def2's scalar-relativistic core potentials, and there is no other relativity, no spin–orbit coupling and no counterpoise correction. The second continuum is C-PCM, with 1.2 times the van der Waals radii (1.32 Å for H, and at least 2.4 Å for metals) and no surface tensions. The values in a vacuum are on the same structures. There most ions with two or more negative charges don't bind their last electrons, which only the basis holds in. CCSD(T) is a composite estimate of its basis limit in a vacuum, with ωB97M-V's solvation energy added: Hartree–Fock in quadruple zeta, MP2's correlation extrapolated from triple and quadruple zeta (both by PySCF), and Psi4's DLPNO-CCSD(T) less its local MP2 in triple zeta, with its normal cut-offs, but for a tight one on pairs and looser ones on triples. The bases are jun-cc-pV(n+d)Z for H, B to F and Al to Cl, cc-pwCVnZ for the d block, and aug-cc-pwCVnZ less its highest diffuse shell for the heavier p block, with core potentials from Cu on. The d block's outer cores and the heavier p block's d shells are correlated, and other cores are frozen. On 14 small reactions of ours, the local approximation was 0.014 eV (0.6% of their mean size) from canonical CCSD(T) on average, and at most 0.04 eV (3%), and bound every complex a little too weakly.", "charges_and_bond_orders": "Charges, Wiberg's bond orders (both in intrinsic atomic orbitals) and frontier levels are ωB97M-V's in SMD. Atoms are numbered by their lines in that point's own structure, and angles are in degrees.", "free_energies": "A free energy adds to each method's energy the zero-point and thermal terms of a rigid rotor and harmonic oscillator, with Grimme's free-rotor entropy for soft modes, at 1 mol/L. Each state is the lowest arrangement that was found for it, with no symmetry number or entropy of conformers, so values are for one bond. Changes of conformer and of hydrogen bonds, the moves of protons away from an intermediate's centre or within the reactants' and products' complexes, and a metal's uptake of water are all taken to be fast.", "barriers_and_rates": "The barrier is the largest rise in free energy along the path, from the separate reactants, their complex, or any intermediate that is reached before that rise's top. B3LYP-D4, with estimated thermal terms, judges which minima off the path are so reached. But where such a minimum seemed deep enough to raise the barrier, and its way in lay within about 30 kJ/mol of that top, ωB97M-V at 25 °C settles it for all methods. Every method's barrier is along the path that is lowest by ωB97M-V, which needn't be its own lowest. Rates are Eyring's, with no tunnelling or recrossing. The continuum is that of pure water at 25 °C at every temperature, which is a rough stand-in for a hot or concentrated bath, and its own entropy is counted in the energy. Bringing molecules together costs a gas's entropy here, so a barrier from the separate reactants probably grows too fast with temperature, by roughly 15 kJ/mol in 100 K, and these rates give no reliable activation energy."}, "known_errors": "These calculations missed their check against measurements, in every method. On 31 measured rates of molecules in water, ωB97M-V's barriers are 13 kJ/mol (17%) off on average, which is over a hundredfold in rate. It orders 49 of 53 clearly different pairs of molecules' rates rightly, but its differences are about as far off as the measured ones are large. Against 19 etch rates of Si, Ge and their compounds, each taken as one site's barrier, it's 27 kJ/mol (30%) off, and orders only 16 of 21 clear pairs rightly, so it doesn't predict selectivities. Its 22 activation energies are 30 kJ/mol (51%) too low on average. No molecule tested an oxidation, fluoride's attack on Si, or any bond of Si or Ge but Si–O, and nothing tested HfO₂, ZrO₂, a low-k film or any III–V compound but AlN. For Si–Si and Si–H bonds, ωB97M-V's barriers are 4 kJ/mol (5%) off on average against five etch rates of silicon, in baths with no oxidant. Water's own path also runs in such a bath, so a barrier above water's doesn't mean that this etchant slows the step. In our own tests, three new searches in place of the one, with an earlier and less thorough way of following them up, moved 102 barriers by 4 kJ/mol (6%) on average, 13 of them by over 10, and by at most 26. Converging and vibrating the structures again in a triple-zeta basis on every atom moved 21 smaller cases' barriers by 1.2 kJ/mol (1.4%) on average, and by at most 4. The forces leave out the grid's response. Adding it, on a finer grid, moved 34 structures' free energies by 0.3 kJ/mol on average (0.4% of a typical barrier), and by at most 3.", "separate_reactants": {"about": "The zero of every level is the cluster alone at 1 mol/L, and the etchant together with its waters at 1 mol/L, each in the continuum.", "cluster": {"centre": "Si2", "centre's_charge": 0.2, "centre's_neighbours": [{"atoms": "Si2–Si3", "group": "SiH₃, which leaves", "length_ang": 2.348, "bond_order": 1.01, "charge": 0.4}, {"atoms": "Si2–Si1", "group": "SiH₃", "length_ang": 2.347, "bond_order": 1.01, "charge": 0.4, "angle_from_the_leaving_atom": 111}, {"atoms": "Si2–H7", "group": "H", "length_ang": 1.489, "bond_order": 0.96, "charge": -0.11, "angle_from_the_leaving_atom": 110}, {"atoms": "Si2–H8", "group": "H", "length_ang": 1.489, "bond_order": 0.96, "charge": -0.11, "angle_from_the_leaving_atom": 110}], "highest_filled_eV": -9.796, "lowest_empty_eV": 1.121}, "etchant_with_its_waters": {"molecules": "C₂H₈N₂ + 4 H₂O", "highest_filled_eV": -9.673}}, "mechanism": "associative: the centre takes a new group, and the bond breaks afterwards", "lowest_path_found": [{"point": "the reactants' complex", "molecules": "C₂H₈N₂ + Si₃H₈ + 4 H₂O", "free_energy_at_25_C_kJ_per_mol": {"ωB97M-V": 23.1, "PBE0-D3(BJ)": 22.5, "r²SCAN-D4": 25.1, "LC-ωPBE-D3(BJ)": 20.8, "ωB97M-V in C-PCM": 30.9}, "energy_without_thermal_terms_by_ωB97M-V_kJ_per_mol": -24.7, "centre": "Si2", "centre's_charge": 0.19, "centre's_neighbours": [{"atoms": "Si2–Si3", "group": "SiH₃, which leaves", "length_ang": 2.346, "bond_order": 1.01, "charge": 0.4}, {"atoms": "Si2–Si1", "group": "SiH₃", "length_ang": 2.346, "bond_order": 1.01, "charge": 0.39, "angle_from_the_leaving_atom": 111}, {"atoms": "Si2–H15", "group": "H", "length_ang": 1.481, "bond_order": 0.96, "charge": -0.12, "angle_from_the_leaving_atom": 109}, {"atoms": "Si2–H16", "group": "H", "length_ang": 1.49, "bond_order": 0.96, "charge": -0.1, "angle_from_the_leaving_atom": 110}]}, {"point": "saddle 1", "what": "Between the two ends of its descents, Si2–O10 forms and H32 moves from O10 to N5.", "unstable_mode_per_cm": "95i", "that_mode_mostly_changes": ["Si2–O10"], "free_energy_at_25_C_kJ_per_mol": {"ωB97M-V": 70.4, "PBE0-D3(BJ)": 67.6, "r²SCAN-D4": 67.6, "LC-ωPBE-D3(BJ)": 69.6, "ωB97M-V in C-PCM": 68.5}, "energy_without_thermal_terms_by_ωB97M-V_kJ_per_mol": 16.9, "centre": "Si2", "centre's_charge": 0.27, "centre's_neighbours": [{"atoms": "Si2–Si3", "group": "SiH₃, which leaves", "length_ang": 2.341, "bond_order": 1.0, "charge": 0.38}, {"atoms": "Si2–Si1", "group": "SiH₃", "length_ang": 2.335, "bond_order": 0.99, "charge": 0.4, "angle_from_the_leaving_atom": 116}, {"atoms": "Si2–O10", "group": "OH", "length_ang": 2.376, "bond_order": 0.14, "charge": -0.9, "hydrogen_bonds_accepted": 2, "angle_from_the_leaving_atom": 86}, {"atoms": "Si2–H15", "group": "H", "length_ang": 1.484, "bond_order": 0.94, "charge": -0.13, "angle_from_the_leaving_atom": 118}, {"atoms": "Si2–H16", "group": "H", "length_ang": 1.529, "bond_order": 0.85, "charge": -0.22, "angle_from_the_leaving_atom": 97}], "other_changing_bonds": [{"atoms": "N5–H32", "length_ang": 1.094, "bond_order": 0.67}, {"atoms": "O10–H32", "length_ang": 1.554, "bond_order": 0.19}]}, {"point": "intermediate 1", "what": "an adduct", "molecules": "Si₃H₉O⁻ + C₂H₉N₂⁺ + 3 H₂O", "free_energy_at_25_C_kJ_per_mol": {"ωB97M-V": 59.8, "PBE0-D3(BJ)": 57.6, "r²SCAN-D4": 60.0, "LC-ωPBE-D3(BJ)": 61.0, "ωB97M-V in C-PCM": 59.1}, "energy_without_thermal_terms_by_ωB97M-V_kJ_per_mol": 0.1, "centre": "Si2", "centre's_charge": 0.41, "centre's_neighbours": [{"atoms": "Si2–Si3", "group": "SiH₃, which leaves", "length_ang": 2.35, "bond_order": 0.96, "charge": 0.32}, {"atoms": "Si2–Si1", "group": "SiH₃", "length_ang": 2.348, "bond_order": 0.96, "charge": 0.33, "angle_from_the_leaving_atom": 119}, {"atoms": "Si2–O10", "group": "OH", "length_ang": 1.89, "bond_order": 0.36, "charge": -0.89, "hydrogen_bonds_accepted": 2, "angle_from_the_leaving_atom": 96}, {"atoms": "Si2–H15", "group": "H", "length_ang": 1.5, "bond_order": 0.9, "charge": -0.17, "angle_from_the_leaving_atom": 119}, {"atoms": "Si2–H16", "group": "H", "length_ang": 1.6, "bond_order": 0.72, "charge": -0.3, "angle_from_the_leaving_atom": 86}]}, {"point": "saddle 2", "what": "Between the two ends of its descents, Si2–Si3 breaks.", "unstable_mode_per_cm": "56i", "that_mode_mostly_changes": ["Si2–Si3"], "free_energy_at_25_C_kJ_per_mol": {"ωB97M-V": 71.6, "PBE0-D3(BJ)": 72.7, "r²SCAN-D4": 75.4, "LC-ωPBE-D3(BJ)": 81.2, "ωB97M-V in C-PCM": 74.6}, "energy_without_thermal_terms_by_ωB97M-V_kJ_per_mol": 16.1, "centre": "Si2", "centre's_charge": 0.68, "centre's_neighbours": [{"atoms": "Si2–Si3", "group": "SiH₃, which leaves", "length_ang": 2.859, "bond_order": 0.46, "charge": -0.08}, {"atoms": "Si2–Si1", "group": "SiH₃", "length_ang": 2.332, "bond_order": 0.97, "charge": 0.3, "angle_from_the_leaving_atom": 81}, {"atoms": "Si2–O10", "group": "OH", "length_ang": 1.747, "bond_order": 0.54, "charge": -0.93, "hydrogen_bonds_accepted": 1, "angle_from_the_leaving_atom": 175}, {"atoms": "Si2–H15", "group": "H", "length_ang": 1.489, "bond_order": 0.9, "charge": -0.17, "angle_from_the_leaving_atom": 77}, {"atoms": "Si2–H16", "group": "H", "length_ang": 1.482, "bond_order": 0.91, "charge": -0.17, "angle_from_the_leaving_atom": 82}]}, {"point": "intermediate 2", "what": "an intermediate with the bond broken and a new group on the centre", "molecules": "C₂H₉N₂⁺ + Si₂H₆O + SiH₃⁻ + 3 H₂O", "free_energy_at_25_C_kJ_per_mol": {"ωB97M-V": 62.6, "PBE0-D3(BJ)": 61.4, "r²SCAN-D4": 59.2, "LC-ωPBE-D3(BJ)": 75.4, "ωB97M-V in C-PCM": 63.3}, "energy_without_thermal_terms_by_ωB97M-V_kJ_per_mol": 8.3, "centre": "Si2", "centre's_charge": 0.86, "centre's_neighbours": [{"atoms": "Si2–Si3", "group": "SiH₃, which leaves", "length_ang": 6.294, "bond_order": 0, "charge": -0.32}, {"atoms": "Si2–Si1", "group": "SiH₃", "length_ang": 2.354, "bond_order": 0.97, "charge": 0.33, "angle_from_the_leaving_atom": 118}, {"atoms": "Si2–O11", "group": "OH", "length_ang": 1.656, "bond_order": 0.76, "charge": -0.91, "hydrogen_bonds_accepted": 2, "angle_from_the_leaving_atom": 12}, {"atoms": "Si2–H15", "group": "H", "length_ang": 1.486, "bond_order": 0.93, "charge": -0.16, "angle_from_the_leaving_atom": 111}, {"atoms": "Si2–H16", "group": "H", "length_ang": 1.49, "bond_order": 0.9, "charge": -0.18, "angle_from_the_leaving_atom": 99}]}, {"point": "saddle 3", "what": "Between the two ends of its descents, H35 moves from O11 to N5.", "unstable_mode_per_cm": "621i", "that_mode_mostly_changes": ["N5–H35", "O11–H35"], "free_energy_at_25_C_kJ_per_mol": {"ωB97M-V": 61.9, "PBE0-D3(BJ)": 57.5, "r²SCAN-D4": 53.6, "LC-ωPBE-D3(BJ)": 72.5, "ωB97M-V in C-PCM": 63.4}, "energy_without_thermal_terms_by_ωB97M-V_kJ_per_mol": 12.3, "note": "By ωB97M-V, with the thermal terms, it lies under a neighbouring minimum, and so is no barrier from that side.", "centre": "Si2", "centre's_charge": 0.86, "centre's_neighbours": [{"atoms": "Si2–Si3", "group": "SiH₃, which leaves", "length_ang": 6.265, "bond_order": 0, "charge": -0.32}, {"atoms": "Si2–Si1", "group": "SiH₃", "length_ang": 2.355, "bond_order": 0.96, "charge": 0.32, "angle_from_the_leaving_atom": 119}, {"atoms": "Si2–O11", "group": "OH", "length_ang": 1.644, "bond_order": 0.8, "charge": -0.94, "hydrogen_bonds_accepted": 2, "angle_from_the_leaving_atom": 13}, {"atoms": "Si2–H15", "group": "H", "length_ang": 1.489, "bond_order": 0.92, "charge": -0.17, "angle_from_the_leaving_atom": 111}, {"atoms": "Si2–H16", "group": "H", "length_ang": 1.492, "bond_order": 0.9, "charge": -0.18, "angle_from_the_leaving_atom": 99}], "other_changing_bonds": [{"atoms": "N5–H35", "length_ang": 1.362, "bond_order": 0.37}, {"atoms": "O11–H35", "length_ang": 1.154, "bond_order": 0.48}]}, {"point": "intermediate 3", "what": "an intermediate with the bond broken and a new group on the centre", "molecules": "C₂H₁₀N₂²⁺ + Si₂H₅O⁻ + SiH₃⁻ + 3 H₂O", "free_energy_at_25_C_kJ_per_mol": {"ωB97M-V": 63.9, "PBE0-D3(BJ)": 59.9, "r²SCAN-D4": 56.8, "LC-ωPBE-D3(BJ)": 74.7, "ωB97M-V in C-PCM": 68.3}, "energy_without_thermal_terms_by_ωB97M-V_kJ_per_mol": 3.2, "centre": "Si2", "centre's_charge": 0.87, "centre's_neighbours": [{"atoms": "Si2–Si3", "group": "SiH₃, which leaves", "length_ang": 6.218, "bond_order": 0, "charge": -0.32}, {"atoms": "Si2–Si1", "group": "SiH₃", "length_ang": 2.36, "bond_order": 0.95, "charge": 0.3, "angle_from_the_leaving_atom": 120}, {"atoms": "Si2–O11", "group": "O", "length_ang": 1.62, "bond_order": 0.88, "charge": -1.04, "hydrogen_bonds_accepted": 3, "angle_from_the_leaving_atom": 14}, {"atoms": "Si2–H15", "group": "H", "length_ang": 1.497, "bond_order": 0.89, "charge": -0.2, "angle_from_the_leaving_atom": 116}, {"atoms": "Si2–H16", "group": "H", "length_ang": 1.497, "bond_order": 0.88, "charge": -0.2, "angle_from_the_leaving_atom": 99}]}, {"point": "saddle 4", "what": "Between the two ends of its descents, H22 moves from N5 to Si3.", "unstable_mode_per_cm": "1163i", "that_mode_mostly_changes": ["N5–H22", "Si3–H22"], "free_energy_at_25_C_kJ_per_mol": {"ωB97M-V": 69.2, "PBE0-D3(BJ)": 60.8, "r²SCAN-D4": 51.6, "LC-ωPBE-D3(BJ)": 75.6, "ωB97M-V in C-PCM": 70.4}, "energy_without_thermal_terms_by_ωB97M-V_kJ_per_mol": 25.9, "centre": "Si2", "centre's_charge": 0.87, "centre's_neighbours": [{"atoms": "Si2–Si3", "group": "SiH₃, which leaves", "length_ang": 5.653, "bond_order": 0, "charge": -0.02}, {"atoms": "Si2–Si1", "group": "SiH₃", "length_ang": 2.363, "bond_order": 0.94, "charge": 0.29, "angle_from_the_leaving_atom": 58}, {"atoms": "Si2–O11", "group": "O", "length_ang": 1.615, "bond_order": 0.9, "charge": -1.06, "hydrogen_bonds_accepted": 3, "angle_from_the_leaving_atom": 54}, {"atoms": "Si2–H15", "group": "H", "length_ang": 1.5, "bond_order": 0.88, "charge": -0.2, "angle_from_the_leaving_atom": 118}, {"atoms": "Si2–H16", "group": "H", "length_ang": 1.499, "bond_order": 0.88, "charge": -0.2, "angle_from_the_leaving_atom": 137}], "other_changing_bonds": [{"atoms": "Si3–H22", "length_ang": 1.866, "bond_order": 0.54}, {"atoms": "N5–H22", "length_ang": 1.318, "bond_order": 0.41}], "other_imaginary_modes_counted_as_real_per_cm": ["12i"]}, {"point": "the products' complex", "molecules": "C₂H₉N₂⁺ + Si₂H₅O⁻ + SiH₄ + 3 H₂O", "free_energy_at_25_C_kJ_per_mol": {"ωB97M-V": -43.7, "PBE0-D3(BJ)": -27.3, "r²SCAN-D4": -40.9, "LC-ωPBE-D3(BJ)": -34.0, "ωB97M-V in C-PCM": -40.4}, "energy_without_thermal_terms_by_ωB97M-V_kJ_per_mol": -98.2, "centre": "Si2", "centre's_charge": 0.87, "centre's_neighbours": [{"atoms": "Si2–Si3", "group": "SiH₄, which leaves", "length_ang": 4.349, "bond_order": 0, "charge": 0.57}, {"atoms": "Si2–Si1", "group": "SiH₃", "length_ang": 2.363, "bond_order": 0.94, "charge": 0.29}, {"atoms": "Si2–O9", "group": "O", "length_ang": 1.614, "bond_order": 0.9, "charge": -1.04, "hydrogen_bonds_accepted": 3}, {"atoms": "Si2–H15", "group": "H", "length_ang": 1.498, "bond_order": 0.88, "charge": -0.2}, {"atoms": "Si2–H16", "group": "H", "length_ang": 1.501, "bond_order": 0.88, "charge": -0.2}]}], "barrier": {"at_25_C_kJ_per_mol": {"ωB97M-V": 71.6, "PBE0-D3(BJ)": 72.7, "r²SCAN-D4": 75.4, "LC-ωPBE-D3(BJ)": 81.2, "ωB97M-V in C-PCM": 74.6}, "range_over_the_methods_kJ_per_mol": 9.6, "that_range_as_percent_of_ωB97M-V's_barrier": 13, "by_ωB97M-V_it_runs": "from the separate reactants to saddle 2", "its_parts_by_ωB97M-V_kJ_per_mol": {"energy_in_a_vacuum": 65.9, "the_continuum": -49.7, "zero_point_energy": 7.0, "thermal_enthalpy": 1.8, "minus_T_times_entropy": 46.8}, "the_same_rise_by_the_structures'_B3LYP-D4_kJ_per_mol": 90.0}, "rates": [{"celsius": 25, "barrier_by_ωB97M-V_kJ_per_mol": 71.6, "log10_of_the_rate_per_second_with_1_mol_per_L_of_etchant": {"ωB97M-V": 0.2, "PBE0-D3(BJ)": 0.1, "r²SCAN-D4": -0.4, "LC-ωPBE-D3(BJ)": -1.4, "ωB97M-V in C-PCM": -0.3}, "log10_of_the_dilute_rate_constant_from_the_separate_reactants_by_ωB97M-V_L_per_mol_s": 0.2}, {"celsius": 80, "barrier_by_ωB97M-V_kJ_per_mol": 80.7, "log10_of_the_rate_per_second_with_1_mol_per_L_of_etchant": {"ωB97M-V": 0.9, "PBE0-D3(BJ)": 0.8, "r²SCAN-D4": 0.4, "LC-ωPBE-D3(BJ)": -0.5, "ωB97M-V in C-PCM": 0.5}}], "net_reaction": {"about": "That bond's reaction with the neutral reagent, between separate molecules in the continuum with no explicit water, each at 1 mol/L but for water, which is pure. Against eight measured equilibria, ωB97M-V's net reactions are 28 kJ/mol (109%) too favourable for the four in which HF replaces a borate's OH, and 6 (47%) off on average for the rest.", "smiles": "O + [SiH3][SiH2][SiH3] >> O[SiH2][SiH3] + [SiH4]", "free_energy_at_25_C_kJ_per_mol": {"ωB97M-V": -72.9, "PBE0-D3(BJ)": -51.1, "r²SCAN-D4": -63.9, "LC-ωPBE-D3(BJ)": -58.8, "CCSD(T)": -66.5, "ωB97M-V in C-PCM": -77.0}, "energy_without_thermal_terms_by_ωB97M-V_kJ_per_mol": -57.0}, "starts_in_the_search": 9488, "series": ["Si–SiH₃, with H or SiH₃ on the centre, in which what changes is the number of SiH₃ groups on the centre", "Si(SiH₃)–SiH₃, with H or OH on the centre, in which what changes is the number of OH groups on the centre", "Si(SiH₃)–SiH₃, with H or F on the centre, in which what changes is the number of F groups on the centre", "MH₂ with two M′H₃ groups, one of which leaves, in which what changes is the elements M and M′", "SiH₂(SiH₃)–SiH₃ with each etchant"], "structures_ang": {"the separate cluster": ["Si 0.111 -1.782 0.814", "Si -0.860 0.305 0.353", "Si 0.521 1.559 -1.073", "H 0.327 -2.533 -0.451", "H 1.427 -1.596 1.481", "H -0.759 -2.597 1.703", "H -2.189 0.105 -0.289", "H -1.071 1.049 1.626", "H -0.070 2.893 -1.359", "H 0.709 0.839 -2.360", "H 1.854 1.757 -0.445"], "the reactants' complex": ["Si -0.211 -2.076 2.367", "Si 0.873 -0.016 2.066", "Si 3.166 -0.322 1.674", "O 1.726 1.458 -1.489", "N 1.079 -1.178 -1.910", "C -0.224 -1.585 -2.460", "C -1.373 -1.210 -1.527", "N -1.606 0.226 -1.349", "O -0.100 3.458 -0.763", "O -3.097 0.739 0.848", "O -1.706 2.996 1.510", "H -1.688 -1.898 2.369", "H 0.193 -2.688 3.661", "H 0.147 -3.016 1.273", "H 0.269 0.699 0.919", "H 0.678 0.819 3.284", "H 3.857 0.977 1.465", "H 3.368 -1.166 0.467", "H 3.798 -1.008 2.833", "H 2.114 1.749 -2.328", "H 1.449 0.500 -1.649", "H 1.826 -1.453 -2.552", "H 1.261 -1.690 -1.043", "H -0.361 -1.084 -3.434", "H -0.269 -2.675 -2.645", "H -1.188 -1.658 -0.536", "H -2.301 -1.665 -1.906", "H -1.938 0.644 -2.221", "H -0.735 0.706 -1.117", "H 0.494 2.698 -0.954", "H -0.605 3.219 0.045", "H -2.577 0.520 0.001", "H -2.925 -0.001 1.449", "H -1.180 2.819 2.304", "H -2.214 2.160 1.347"], "saddle 1": ["Si -2.240 -2.475 2.326", "Si -1.523 -0.263 2.115", "Si 0.650 0.198 2.853", "O 3.463 0.722 -0.218", "N 0.780 0.201 -1.510", "C 0.171 1.538 -1.720", "C 0.302 2.447 -0.506", "N 1.698 2.821 -0.234", "O -1.931 -2.097 -1.738", "O -0.492 -1.308 0.247", "O -0.070 -1.589 -3.655", "H -3.115 -2.873 1.189", "H -1.090 -3.420 2.359", "H -3.025 -2.722 3.573", "H -2.045 0.515 0.965", "H -2.270 0.435 3.252", "H 0.761 -0.132 4.304", "H 1.730 -0.544 2.149", "H 0.964 1.651 2.729", "H 2.852 1.519 -0.138", "H 3.329 0.222 0.601", "H 1.780 0.263 -1.265", "H 0.683 -0.373 -2.368", "H -0.892 1.381 -1.947", "H 0.642 2.000 -2.602", "H -0.100 1.934 0.379", "H -0.340 3.328 -0.684", "H 1.751 3.336 0.647", "H 2.037 3.460 -0.957", "H -1.382 -1.843 -0.909", "H -2.198 -3.018 -1.607", "H 0.277 -0.370 -0.724", "H 0.151 -1.983 0.508", "H -0.506 -1.133 -4.389", "H -0.802 -1.829 -3.027"], "intermediate 1": ["Si -2.831 0.445 0.861", "Si -1.409 -0.935 2.121", "Si 0.545 -0.004 3.035", "O 3.561 0.144 -0.148", "N 0.864 -0.207 -1.309", "C 0.413 1.181 -1.593", "C 0.576 2.112 -0.401", "N 1.986 2.385 -0.091", "O -1.975 -2.492 -1.541", "O -0.582 -1.635 0.572", "O -0.013 -1.995 -3.381", "H -2.726 1.842 1.377", "H -2.642 0.529 -0.618", "H -4.254 0.040 1.073", "H -1.810 -2.319 2.538", "H -2.154 -0.317 3.395", "H 0.777 -0.515 4.421", "H 1.830 -0.214 2.300", "H 0.386 1.475 3.172", "H 3.039 0.999 -0.037", "H 3.486 -0.303 0.709", "H 1.865 -0.243 -1.044", "H 0.713 -0.814 -2.141", "H -0.645 1.127 -1.879", "H 0.984 1.552 -2.458", "H 0.106 1.660 0.486", "H 0.009 3.034 -0.623", "H 2.055 2.888 0.796", "H 2.385 3.006 -0.800", "H -1.496 -2.205 -0.709", "H -2.197 -3.424 -1.400", "H 0.313 -0.656 -0.526", "H 0.025 -2.362 0.787", "H -0.406 -1.550 -4.146", "H -0.778 -2.229 -2.795"], "saddle 2": ["Si -2.115 1.553 -0.572", "Si -0.882 1.142 1.364", "Si 0.820 3.095 0.154", "O -4.460 0.869 2.594", "N 2.255 -2.751 -0.597", "C 3.152 -1.723 -1.142", "C 2.658 -0.313 -0.854", "N 1.437 0.039 -1.637", "O -0.332 -2.075 -1.270", "O -1.829 -0.050 2.221", "O -2.086 -2.348 0.860", "H -3.394 0.776 -0.685", "H -2.504 2.989 -0.658", "H -1.336 1.229 -1.800", "H -0.866 2.236 2.373", "H 0.342 0.312 1.256", "H 1.618 2.944 -1.141", "H 0.310 4.509 -0.050", "H 1.977 3.371 1.100", "H -4.864 0.863 1.712", "H -4.451 1.805 2.847", "H 2.556 -3.676 -0.909", "H 2.317 -2.762 0.425", "H 4.175 -1.795 -0.732", "H 3.233 -1.868 -2.232", "H 3.432 0.421 -1.112", "H 2.403 -0.192 0.209", "H 1.627 0.017 -2.647", "H 1.128 0.999 -1.411", "H 0.542 -2.475 -0.988", "H -0.934 -2.163 -0.494", "H 0.639 -0.624 -1.455", "H -2.746 0.246 2.413", "H -1.994 -1.523 1.413", "H -1.827 -3.075 1.445"], "intermediate 2": ["Si -0.346 1.032 4.061", "Si 0.135 2.353 2.173", "Si 1.843 -0.582 -3.127", "O -2.611 1.505 -2.438", "N 1.674 -0.793 0.874", "C 0.913 -1.957 0.385", "C -0.507 -1.997 0.930", "N -1.368 -0.934 0.337", "O -1.521 -1.062 -2.456", "O -0.008 2.022 -1.843", "O 0.282 1.397 0.828", "H -0.526 1.875 5.273", "H 0.760 0.069 4.319", "H -1.593 0.250 3.838", "H -0.970 3.310 1.912", "H 1.377 3.141 2.409", "H 1.988 -2.083 -3.371", "H 2.942 -0.468 -2.071", "H 2.674 -0.119 -4.320", "H -2.835 1.929 -3.280", "H -1.685 1.800 -2.235", "H 2.534 -0.690 0.331", "H 1.960 -0.944 1.845", "H 1.404 -2.904 0.661", "H 0.885 -1.913 -0.714", "H -0.970 -2.963 0.687", "H -0.519 -1.871 2.022", "H -0.989 0.014 0.529", "H -1.442 -1.032 -0.711", "H -2.006 -0.211 -2.573", "H -0.586 -0.836 -2.698", "H 0.097 1.853 -0.877", "H 0.415 1.233 -2.269", "H -2.317 -0.971 0.724", "H 0.916 0.548 0.846"], "saddle 3": ["Si 2.475 2.289 2.529", "Si 1.485 2.741 0.440", "Si -0.734 -2.004 -2.997", "O -3.562 1.355 -0.692", "N 1.807 -0.882 -0.148", "C 0.928 -1.893 0.476", "C 0.269 -1.390 1.752", "N -0.776 -0.364 1.474", "O -2.770 -1.288 -0.274", "O -1.208 1.272 -2.045", "O 0.744 1.395 -0.145", "H 3.150 3.493 3.087", "H 3.489 1.205 2.406", "H 1.447 1.837 3.507", "H 0.470 3.820 0.590", "H 2.529 3.246 -0.499", "H 0.792 -1.930 -2.967", "H -0.892 -2.099 -4.512", "H -0.846 -3.498 -2.704", "H -4.278 1.520 -1.324", "H -2.725 1.421 -1.224", "H 2.047 -1.171 -1.101", "H 2.689 -0.812 0.368", "H 1.496 -2.803 0.721", "H 0.155 -2.171 -0.255", "H -0.220 -2.228 2.266", "H 1.007 -0.946 2.436", "H -0.369 0.458 0.979", "H -1.543 -0.748 0.861", "H -3.204 -0.415 -0.416", "H -2.237 -1.423 -1.099", "H -0.491 1.364 -1.368", "H -1.192 0.308 -2.277", "H -1.204 -0.029 2.345", "H 1.273 0.370 -0.192"], "intermediate 3": ["Si 2.444 2.317 2.494", "Si 1.328 2.745 0.459", "Si -0.723 -2.006 -2.989", "O -3.523 1.410 -0.694", "N 1.827 -0.958 -0.166", "C 0.904 -1.933 0.482", "C 0.277 -1.388 1.753", "N -0.736 -0.338 1.463", "O -2.775 -1.251 -0.275", "O -1.178 1.296 -2.043", "O 0.621 1.397 -0.095", "H 3.129 3.523 3.042", "H 3.478 1.255 2.323", "H 1.493 1.831 3.535", "H 0.343 3.846 0.700", "H 2.331 3.306 -0.501", "H 0.804 -1.935 -2.897", "H -0.813 -2.073 -4.511", "H -0.839 -3.506 -2.729", "H -4.242 1.590 -1.317", "H -2.688 1.460 -1.235", "H 2.077 -1.272 -1.112", "H 2.699 -0.865 0.369", "H 1.473 -2.842 0.717", "H 0.129 -2.191 -0.252", "H -0.223 -2.212 2.279", "H 1.036 -0.960 2.423", "H -0.296 0.467 0.922", "H -1.521 -0.716 0.876", "H -3.188 -0.368 -0.419", "H -2.240 -1.396 -1.097", "H -0.484 1.370 -1.324", "H -1.174 0.337 -2.279", "H -1.136 0.033 2.331", "H 1.389 0.029 -0.236"], "saddle 4": ["Si 1.455 3.007 1.969", "Si -0.711 2.090 2.195", "Si 2.991 0.225 -1.649", "O -0.842 -0.421 -3.051", "N 1.044 -0.862 0.618", "C 0.307 -2.066 0.212", "C -0.907 -2.373 1.079", "N -2.004 -1.388 0.869", "O -2.900 -1.701 -1.804", "O -0.378 1.741 -1.490", "O -1.044 1.098 0.965", "H 1.573 3.834 0.734", "H 2.483 1.931 1.868", "H 1.834 3.876 3.121", "H -0.764 1.395 3.523", "H -1.672 3.234 2.314", "H 3.059 -0.431 -3.011", "H 4.460 0.433 -1.355", "H 2.589 1.635 -2.045", "H -0.060 -0.989 -2.979", "H -0.643 0.365 -2.473", "H 1.897 -0.477 -0.309", "H 1.550 -1.006 1.496", "H 0.990 -2.926 0.251", "H -0.001 -1.939 -0.839", "H -1.298 -3.370 0.833", "H -0.637 -2.360 2.145", "H -1.674 -0.372 0.990", "H -2.398 -1.476 -0.096", "H -2.178 -1.232 -2.297", "H -3.713 -1.226 -2.034", "H -0.625 1.515 -0.539", "H 0.587 1.851 -1.485", "H -2.771 -1.552 1.530", "H 0.401 -0.058 0.745"], "the products' complex": ["Si 1.873 -1.568 2.355", "Si 2.232 -1.378 0.028", "Si -1.609 -3.237 -0.809", "O -0.865 -0.011 -2.078", "N -2.474 0.662 0.110", "C -1.682 0.510 1.336", "C -0.754 1.687 1.588", "N 0.208 1.923 0.477", "O 1.432 -0.148 -0.643", "O 2.567 1.722 -2.125", "O -0.081 2.631 -2.509", "H 2.753 -2.613 2.954", "H 2.173 -0.285 3.055", "H 0.468 -1.927 2.698", "H 1.885 -2.705 -0.577", "H 3.717 -1.250 -0.147", "H -0.771 -3.336 -2.027", "H -1.870 -4.604 -0.288", "H -0.910 -2.449 0.230", "H -0.011 -0.185 -1.602", "H 0.886 2.475 -2.426", "H -3.005 1.536 0.131", "H -3.166 -0.088 0.055", "H -1.091 -0.415 1.253", "H -2.310 0.409 2.240", "H -0.166 1.494 2.495", "H -1.324 2.616 1.739", "H -0.242 2.309 -0.367", "H 0.921 2.604 0.759", "H 0.720 1.033 0.144", "H 2.202 0.980 -1.552", "H -1.486 0.244 -1.340", "H 3.129 2.244 -1.535", "H -2.904 -2.593 -1.139", "H -0.445 1.714 -2.481"]}, "run_times": ["search by a learned potential (OrbMol-v2) plus a model of solvation (35 atoms): 903 s on 32 vCPUs (AMD EPYC).", "convergence of saddles, with the descents to their ends, by B3LYP-D4 in C-PCM water, in PySCF, 6 runs (35 atoms): 423 to 1,404 s each on 16 vCPUs (AMD EPYC, Intel Xeon).", "relaxation of the lowest candidates by B3LYP-D4 in C-PCM water, in PySCF, 6 runs (35 atoms): 55 to 1,101 s each on 16 vCPUs (AMD EPYC, Intel Xeon).", "vibrations by B3LYP-D4 in C-PCM water, in PySCF, 9 runs (35 atoms): 627 to 941 s each on 32 vCPUs (AMD EPYC).", "def2-TZVPD single points in PySCF, in four functionals in SMD water, and in ωB97M-V also in C-PCM and a vacuum, 11 runs (35 atoms): 572 to 1,126 s each on 8 vCPUs (AMD EPYC, Intel Xeon).", "search by a learned potential (OrbMol-v2) plus a model of solvation, 2 runs (11 to 24 atoms): 46 to 1,442 s each on 16 vCPUs (AMD EPYC).", "relaxation of the lowest candidates by B3LYP-D4 in C-PCM water, in PySCF, 4 runs (3 to 11 atoms): 15 to 43 s each on 4 vCPUs (AMD EPYC).", "vibrations by B3LYP-D4 in C-PCM water, in PySCF, 4 runs (3 to 11 atoms): 7 to 121 s each on 4 vCPUs (AMD EPYC).", "relaxation of the lowest candidates by B3LYP-D4 in C-PCM water, in PySCF (24 atoms): 288 s on 8 vCPUs (Intel Xeon).", "vibrations by B3LYP-D4 in C-PCM water, in PySCF (24 atoms): 399 s on 16 vCPUs (AMD EPYC).", "search by a learned potential (OrbMol-v2) plus a model of solvation, 3 runs (3 to 9 atoms): 10 to 26 s each on 4 vCPUs (AMD EPYC).", "def2-TZVPD single points in PySCF, in four functionals in SMD water, and in ωB97M-V also in C-PCM and a vacuum, 5 runs (3 to 24 atoms): 18 to 461 s each on 4 vCPUs (AMD EPYC)."]}